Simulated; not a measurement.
{"formula": "ScZr2NbO", "space_group": "P4/mmm", "property": "Bader charges", "method": {"name": "r²SCAN, with Bader's analysis of the density", "program": "our DFT code", "known_error": "In our tests on over 100 crystals, our DFT code's and VASP's mean charges of an element differed by 0.01 e in the median, and by about 0.3 e at most, in perchlorates, where our DFT code's match a calculation with all the electrons."}, "notes": ["A Bader charge is not an oxidation state: in a salt it's usually smaller, and in an alloy it also counts how the atoms share the space.", "Our own script averages the atoms' charges, and gives any maximum of the density on a bond between two like atoms of a non-metal or metalloid to those atoms.", "Electrons between the atoms, as in an electride, count as an atom's unless the density has a maximum there."], "values": {"mean_charges_e": {"Sc": 1.36, "Zr": 0.83, "Nb": -1.49, "O": -1.54}, "mean_basin_volumes_Å3": {"Sc": 11.5, "Zr": 18.1, "Nb": 30.2, "O": 10.5}}, "structure": {"cell": {"a": 4.559, "c": 4.257}, "sites": [["Sc", "1a", 0, 0, 0], ["Zr", "2e", 0, 0.5, 0.5], ["Nb", "1c", 0.5, 0.5, 0], ["O", "1b", 0, 0, 0.5]], "relaxed_in": "r²SCAN", "starting_structure": "a calculated one from the Alexandria database"}, "ground_state": {"method": "r²SCAN", "program": "our DFT code", "energy_above_hull_meV_per_atom": 109, "magnetic_order": "none"}, "run_times": {"this_property": ["Our DFT code, r²SCAN single point with Bader charges (5 atoms, 972 k-points): 18 s on 4 vCPUs (AMD EPYC)."]}}